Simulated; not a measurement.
{"formula": "RbCaUCl6", "space_group": "P-31c", "property": "effective masses", "method": {"name": "r²SCAN+U without spin–orbit coupling or phonons, as the bare bands' conductivity masses, averaged over each edge's carriers at 300 K", "program": "The DFT code and BoltzTraP2 26.3.1"}, "notes": ["A carrier's mass is the harmonic mean over directions.", "The distance to the next band is the least at one k-point, among the states within 0.1 eV of the edge.", "A density-of-states mass is that of one band with both spins which would hold as many carriers.", "The moments are held in their order, which a real crystal may have lost at 300 K. Another order, even of nearly the same energy, can halve or double a heavy mass.", "Values are capped at 50 mₑ. A heavier mass is only rough, and the interpolation's noise can make it far too light.", "These masses can depend strongly on the U, and with the same U two codes differed by a quarter in one of our tests. Real carriers in such a crystal may hop as small polarons, which are left out.", "In reality an actinide's 5f bands are much changed by spin–orbit coupling and by correlation, which are left out, so the figures for any edge that is made of them are only a rough guide.", "Coordinates of k are in the reciprocal axes of the conventional cell.", "The remaining notes are on the crystal's structure and ground state.", "The ground state's moments on uranium are the spins alone, without the orbital moments that spin–orbit coupling brings. The real moments on uranium, and their order, may be quite different, or they may vanish.", "In our tests on UO₂, CeO₂ and CeF₃, the gap in r²SCAN+U was about 1 to 3 eV too narrow (against the measured gaps in Chen and Kaltsoyannis, J. Phys. Chem. C 126, 11426, 2022; Lukens et al., Chemical Science, 2023; and Itoh et al., Journal of Luminescence, 2009).", "With spin–orbit coupling a gap in r²SCAN+U is usually too narrow, so it needn't be nearer the real one than the gap without.", "r²SCAN+U can choose the wrong magnetic order, or give one to a crystal that really has none."], "caution": "Some of these results are doubtful; see the notes after them.", "values": {"electron_mass_mₑ": 11, "electron_masses_by_direction_mₑ": {"in the ab plane": 8.0, "along c": "over 50"}, "electron_density_of_states_mass_mₑ": 8.5, "effective_density_of_conduction_states_at_300_K_per_cm3": 6.3e+20, "conduction_bottom_at": "M", "distance_to_the_next_conduction_band_of_its_spin_eV": 0.0, "distance_to_the_conduction_bottom_of_the_other_spin_eV": 0.52, "hole_mass_mₑ": "over 50", "hole_masses_by_direction_mₑ": {"in the ab plane": "over 50", "along c": "over 50"}, "hole_density_of_states_mass_mₑ": 37, "effective_density_of_valence_states_at_300_K_per_cm3": 5.6e+21, "valence_top_at": "near k = (0.33, 0.33, 0.09)", "distance_to_the_next_valence_band_of_its_spin_eV": 0.0, "distance_to_the_valence_top_of_the_other_spin_eV": "over 3"}, "structure": {"cell": {"a": 7.257, "c": 13.885}, "sites": [["Rb", "2b", 0, 0, 0], ["Ca", "2c", "1/3", "2/3", 0.25], ["U", "2d", "2/3", "1/3", 0.25], ["Cl", "12i", 0.0037, 0.374, 0.1391]], "relaxed_in": "r²SCAN+U (U = 1 eV on uranium)", "starting_structure": "a calculated one from the Alexandria database"}, "ground_state": {"method": "r²SCAN+U", "program": "dft", "energy_above_hull_meV_per_atom": 34, "magnetic_order": "ferromagnetic", "kind_of_order_is_decided_in_this_method": false}, "notes_on_the_results": {"notes": ["Electrons, whose edge lies at M: 8.00 mₑ in the ab plane and 77 along c, with a harmonic mean of 11.4. Their density-of-states mass, that of one band with both spins which would hold as many carriers as all their valleys do, is 8.53 mₑ. At the edge's own wavevector, the next band of its spin lies 0.03 eV higher. Among the states within 0.1 eV of the edge, that vertical distance falls to zero. The other spin's edge lies about 0.52 eV higher.", "The valence band comes within 0.02 eV of its top at M too.", "Holes, whose edge lies at a point near k = (0.33, 0.33, 0.09): 560 mₑ in the ab plane and 1400 along c, with a harmonic mean of 700. Their band comes within 0.02 eV of that edge at M, where the gap counts as direct. Their density-of-states mass, that of one band with both spins which would hold as many carriers as all their valleys do, is 36.9 mₑ. At the edge's own wavevector, the next band of its spin lies 0.01 eV lower. Among the states within 0.1 eV of the edge, that vertical distance falls to zero. The other spin's edge lies about 3.37 eV lower.", "The remaining notes are on the crystal's structure and ground state.", "The magnetic order is undecided, since the lowest states are too close to rank with confidence. The spins lie 7.3 Å or more apart and hardly couple, so they would be paramagnetic at all but the lowest temperatures."], "on_the_method": {"known_error": "We have no test on magnets or on bands as narrow as its electrons' and holes', whose masses depend strongly on the functional and the U, and whose real carriers often hop as small polarons."}}, "run_times": {"this_property": ["r²SCAN+U single point with band energies, 5 runs (18 atoms, 75 k-points, spin-polarised): from 29 s (bands at 1 k-point) to 5.0 min (bands at 320 k-points) on 16 vCPUs, summing to 9.1 min.", "BoltzTraP2, band interpolation and Boltzmann transport (18 atoms, 16 bands, 62 irreducible k-points): 4 s on 4 vCPUs (Intel Xeon).", "Together these used 2.4 vCPU-hours."]}}